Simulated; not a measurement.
{"formula": "Co2MnO6", "space_group": "C2/m", "property": "band gap", "method": {"name": "HSE06, without phonons or spin–orbit coupling", "program": "dft", "known_error": "In our tests on 44 magnetic insulators of 3d metals, HSE06 missed the measured gap, mostly an edge of absorption, by 0.7 eV on average, and was usually too wide."}, "notes": ["Those differ slightly, which adds to the error of any difference between the runs, and can by itself fail a check.", "The least direct gap is taken within one spin.", "Whether the gap is direct is judged in the zone of the magnetic cell, which is twice as large as the crystal's primitive cell and folds its bands.", "The remaining notes are on the crystal's structure and ground state.", "r²SCAN+U+rVV10 can choose the wrong magnetic order, or give one to a crystal that really has none."], "caution": "The crystal's structure or ground state is in some doubt; see the notes after the results.", "structure": {"cell": {"a": 11.921, "b": 2.833, "c": 5.474, "beta": 100.57}, "sites": [["Co", "4i", 0.3328, 0, 0.6643], ["Mn", "2a", 0, 0, 0], ["O", "4i", 0.1606, 0, 0.1089], ["O", "4i", 0.1751, 0, 0.5619], ["O", "4i", 0.4917, 0, 0.7675]], "relaxed_in": "r²SCAN+U+rVV10 (U = 2.3 eV on Co and 1.7 eV on Mn)", "starting_structure": "a calculated one from the Alexandria database"}, "values": {"band_gap_eV": 2.3, "gap_type": "indirect", "least_direct_gap_eV": 2.4, "sizes_of_the_largest_moments_within_atomic_spheres_μB": {"Mn": 2.66, "Co": 1.06}}, "ground_state": {"method": "r²SCAN+U+rVV10", "program": "dft", "energy_above_hull_meV_per_atom": 163, "band_gap_eV": 1.36, "magnetic_order": "ferrimagnetic", "kind_of_order_is_decided_in_this_method": null}, "notes_on_the_results": {"notes": ["Both edges belong to the majority spin.", "The remaining notes are on the crystal's structure and ground state.", "In its magnetic order, a distortion strains the crystal by up to 0.3%, which is averaged out in the structure that is given.", "An antiferromagnet with a longer period may be lower."]}, "run_times": {"this_property": ["HSE06 single point with band energies (18 atoms, 48 k-points, bands at 9 k-points, spin-polarised): 2.3 min on 16 vCPUs (Intel Xeon).", "PBEsol+U single point (18 atoms, 18 k-points, spin-polarised): 35 s on 4 vCPUs (Intel Xeon).", "PBEsol+U single point (18 atoms, 18 k-points, spin-polarised): 8 s on 16 vCPUs (Intel Xeon).", "PBEsol+U search for the lowest filling of the orbitals (18 atoms, 18 k-points, spin-polarised, light settings): 2.6 min on 4 vCPUs (Intel Xeon).", "HSE06 single point with band energies (18 atoms, 48 k-points, bands at 9 k-points, spin-polarised): 12 min on 16 vCPUs (Intel Xeon).", "Together these used 4.2 vCPU-hours."]}}